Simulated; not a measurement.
{"material": "amorphous Hf₆₄Ta₃₆ oxide", "family": "amorphous high-κ oxides", "design": {"base": "Hf", "second": "Ta", "second_percent": 36, "third": null, "third_percent": 0, "fourth": null, "fourth_percent": 0, "nitrogen": 0}, "nominal_atomic_percent": {"Hf": 20.13, "O": 68.55, "Ta": 11.32}, "method": "One cell of this glass, which learned potentials quenched from the melt and DFT then relaxed. One cell's values scatter about the glass's. Springs kept the hot anions from pairing. So fast a quench leaves more disorder than a real glass has, and the composition may really crystallise or unmix. VASP then calculated the cells in r²SCAN+rVV10 at one k-point, without spin. A cell counts as relaxed if no force is over 0.15 eV/Å. A learned potential proposes how the ions follow a strain or a field, and directions in which it slides are pinned. That can leave one cell's modulus a fifth too high. The moduli are Voigt's averages, an upper bound. Neighbours are counted within 1.32 times the cation's usual distance to its three nearest anions, and their means are over the cations. The mean bond length averages each kind of bond's median. The formation energy is from the elements' crystals and molecules, whose runs had their own cutoff and k-meshes, with no correction. The electrons' responses are plain r²SCAN's. The spectrum is of independent electrons on a finer mesh, with the empty bands raised by HSE06's shift. Tauc's line is fitted where α is 30,000 to 200,000 per cm, and no gap is given where it ends well below the cells' lowest transitions. The index is at 633 nm, from ε∞ in a finite field, with that spectrum's dispersion.", "check_against_measurements": {"summary": "Against measurements on dense films and bulk glasses of oxides and oxynitrides, this method's mean error, and its root-mean-square error in a change, were: density 1% low and 5% (45 cases); Young's modulus 18% low and 21% (29 cases); index 1% high and 3% (34 cases); dielectric constant κ 3% low and 37% (76 cases); Tauc gap 13% low and 23% (31 cases, and 1 with no value). Over amorphous materials of all sorts, they were 1% high and 2% for 50 bond lengths, and 1% high and 13% for 53 coordination numbers. No formation energy or thermal conductivity was compared.", "properties": {"density": {"bar": "met", "least_change_taken_as_resolved": "12%"}, "Young's modulus": {"bar": "missed, with an error in a change of 21% (23% among films), against a bar of 11% and 64% for predicting no change", "least_change_taken_as_resolved": "26%"}, "refractive index": {"bar": "missed, with an error in a change of 4.1% among films, against a bar of 3.5% and 19% for predicting no change", "least_change_taken_as_resolved": "7%"}, "dielectric constant κ": {"bar": "missed, with an error in a change of 37% (45% among films), against a bar of 15% and 90% for predicting no change", "least_change_taken_as_resolved": "57%"}, "Tauc gap": {"bar": "missed, with an error in a change of 23%, against a bar of 9% and 39% for predicting no change", "least_change_taken_as_resolved": "26%"}, "mean bond length": {"bar": "missed, with an error in a change of 2.7% among films, against a bar of 2% and 22% for predicting no change", "least_change_taken_as_resolved": "4%"}, "mean coordination number": {"bar": "missed, with an error in a change of 13% (15% among films), against a bar of 10% and 69% for predicting no change", "least_change_taken_as_resolved": "17%"}}}, "atoms_in_the_cell": {"Hf": 20, "O": 70, "Ta": 12}, "density_g_per_cm3": 9.088, "youngs_modulus_gpa": 132.411, "mean_coordination": 6.5, "mean_bond_length_angstrom": 2.076, "formation_energy_ev_per_atom": -3.455, "static_dielectric_constant": 19.798, "refractive_index": 2.143, "tauc_gap_ev": 4.626, "bulk_modulus_gpa": 106.163, "shear_modulus_gpa": 51.238, "electronic_dielectric_constant": 4.434, "hse06_gap_between_levels_at_gamma_ev": 4.835, "failures": [], "structure_from_the_learned_potential": {"cubic_cell_side_angstrom": 10.792, "positions_angstrom": {"Hf": [[4.396, 9.429, 0.853], [8.98, 8.437, 2.019], [8.661, 8.966, 5.757], [4.886, 10.04, 6.44], [0.587, 6.279, 3.296], [8.342, 5.865, 4.47], [0.579, 7.389, 6.413], [10.327, 5.596, 0.332], [7.106, 0.354, 9.484], [7.935, 0.547, 3.613], [4.196, 5.68, 1.754], [5.996, 2.293, 6.785], [3.312, 6.847, 4.822], [0.607, 9.696, 3.994], [0.533, 3.953, 5.769], [9.878, 0.508, 0.63], [6.07, 6.248, 6.999], [7.61, 3.629, 0.251], [3.65, 8.046, 8.556], [9.039, 5.602, 8.087]], "O": [[1.622, 8.033, 4.602], [1.008, 7.059, 0.393], [9.191, 9.577, 3.823], [2.009, 1.638, 9.201], [0.955, 10.616, 10.536], [4.427, 5.899, 6.079], [0.472, 8.984, 8.512], [5.211, 3.946, 2.065], [4.331, 1.147, 5.872], [5.208, 8.838, 9.819], [0.014, 5.435, 7.162], [5.773, 0.459, 7.85], [8.802, 4.456, 9.722], [8.459, 9.917, 7.507], [8.313, 10.451, 1.722], [9.367, 7.619, 7.308], [2.67, 6.07, 2.961], [4.88, 7.293, 0.832], [5.278, 8.28, 7.322], [5.088, 3.581, 5.444], [3.749, 0.312, 1.789], [0.246, 2.221, 0.924], [3.192, 9.992, 7.703], [9.961, 2.832, 6.749], [2.75, 8.784, 1.891], [6.943, 1.964, 5.009], [0.375, 10.488, 2.087], [7.095, 7.393, 5.595], [9.071, 4.013, 1.498], [5.955, 4.1, 7.897], [1.5, 5.694, 5.172], [3.444, 4.917, 0.027], [7.59, 9.161, 9.731], [9.334, 1.801, 3.044], [6.399, 1.674, 2.542], [9.932, 7.072, 4.825], [7.635, 7.5, 3.308], [7.285, 6.683, 8.634], [7.642, 7.499, 0.779], [6.698, 9.889, 5.002], [4.304, 8.729, 4.903], [5.782, 9.333, 2.384], [10.065, 4.572, 4.148], [9.612, 6.4, 2.113], [3.364, 3.658, 8.69], [5.606, 2.884, 10.455], [2.187, 2.924, 6.209], [8.072, 1.714, 10.782], [1.141, 2.777, 3.922], [2.714, 9.051, 10.108], [4.011, 2.31, 3.391], [7.749, 1.847, 7.961], [0.468, 0.568, 7.439], [6.29, 5.311, 10.7], [9.682, 6.901, 9.62], [0.277, 8.201, 2.556], [3.063, 2.57, 0.833], [8.983, 0.515, 5.524], [0.754, 4.736, 1.893], [2.445, 7.383, 7.123], [9.923, 9.034, 0.226], [5.028, 6.66, 3.532], [7.915, 5.212, 6.402], [0.699, 4.376, 9.976], [4.766, 6.328, 8.873], [9.394, 0.182, 9.361], [10.692, 9.287, 5.877], [7.188, 4.5, 3.64], [5.554, 0.396, 0.113], [2.0, 0.231, 4.605]], "Ta": [[5.966, 8.302, 3.877], [4.735, 1.78, 1.339], [5.885, 3.2, 3.821], [4.897, 4.443, 9.484], [9.398, 8.799, 9.014], [9.416, 1.1, 7.238], [1.623, 10.631, 8.72], [2.165, 3.274, 10.136], [1.228, 8.893, 0.821], [2.813, 1.86, 4.797], [10.6, 3.136, 2.503], [6.423, 7.361, 10.254]]}}, "structure_relaxed_by_dft": {"cubic_cell_side_angstrom": 10.783, "positions_angstrom": {"Hf": [[4.383, 9.424, 0.87], [8.955, 8.415, 2.007], [8.653, 8.952, 5.744], [4.88, 10.038, 6.447], [0.612, 6.293, 3.274], [8.348, 5.859, 4.452], [0.572, 7.392, 6.411], [10.268, 5.592, 0.312], [7.114, 0.354, 9.488], [7.952, 0.535, 3.599], [4.248, 5.661, 1.754], [6.023, 2.289, 6.784], [3.299, 6.854, 4.816], [0.602, 9.696, 3.991], [0.55, 3.974, 5.76], [9.852, 0.546, 0.678], [6.033, 6.22, 6.98], [7.54, 3.654, 0.306], [3.634, 8.039, 8.541], [9.008, 5.593, 8.068]], "O": [[1.604, 8.025, 4.565], [0.964, 7.063, 0.371], [9.182, 9.561, 3.808], [2.12, 1.595, 9.312], [0.887, 10.6, 10.533], [4.378, 5.876, 6.077], [0.481, 8.977, 8.486], [5.3, 3.908, 2.02], [4.358, 1.165, 5.867], [5.175, 8.823, 9.807], [0.006, 5.453, 7.142], [5.803, 0.441, 7.841], [8.715, 4.5, 9.746], [8.502, 9.941, 7.481], [8.274, 10.413, 1.699], [9.323, 7.613, 7.295], [2.693, 6.049, 2.943], [4.853, 7.301, 0.834], [5.263, 8.256, 7.31], [5.191, 3.622, 5.459], [3.808, 0.299, 1.884], [0.337, 2.269, 0.854], [3.212, 9.982, 7.698], [9.965, 2.856, 6.739], [2.727, 8.793, 1.893], [6.976, 1.94, 4.997], [0.36, 10.497, 2.089], [7.074, 7.375, 5.575], [9.092, 4.004, 1.476], [5.912, 4.084, 7.902], [1.497, 5.703, 5.152], [3.38, 4.887, 0.088], [7.552, 9.115, 9.673], [9.372, 1.729, 2.879], [6.414, 1.639, 2.551], [9.932, 7.063, 4.814], [7.642, 7.484, 3.307], [7.235, 6.623, 8.618], [7.644, 7.443, 0.762], [6.722, 9.881, 4.994], [4.307, 8.726, 4.905], [5.797, 9.282, 2.368], [10.086, 4.549, 4.114], [9.615, 6.384, 2.124], [3.259, 3.65, 8.757], [5.582, 2.87, 10.424], [2.201, 2.943, 6.204], [8.042, 1.75, 0.01], [1.166, 2.773, 3.899], [2.694, 9.087, 10.096], [4.052, 2.374, 3.435], [7.758, 1.852, 7.952], [0.469, 0.611, 7.529], [6.196, 5.313, 10.717], [9.653, 6.899, 9.589], [0.257, 8.209, 2.539], [3.078, 2.557, 0.933], [9.042, 0.546, 5.477], [0.776, 4.739, 1.85], [2.456, 7.412, 7.059], [9.89, 9.025, 0.229], [5.038, 6.635, 3.535], [7.892, 5.198, 6.379], [0.649, 4.391, 9.937], [4.707, 6.308, 8.86], [9.331, 0.177, 9.402], [10.677, 9.288, 5.87], [7.248, 4.481, 3.578], [5.532, 0.382, 0.098], [1.998, 0.23, 4.622]], "Ta": [[5.968, 8.282, 3.892], [4.766, 1.767, 1.342], [5.93, 3.188, 3.822], [4.818, 4.418, 9.466], [9.406, 8.803, 9.005], [9.421, 1.11, 7.222], [1.666, 10.635, 8.766], [2.086, 3.265, 10.269], [1.198, 8.89, 0.816], [2.815, 1.869, 4.794], [10.623, 3.154, 2.48], [6.404, 7.354, 10.23]]}}, "run_times": ["melt and quench on the learned potential PET-MAD-S 1.6 (with VASP's single points, to correct its pressure), 4 runs (98 to 102 atoms): 5,682 to 9,599 s each on 4 vCPUs (AMD EPYC).", "r²SCAN+rVV10 relaxation in VASP, 6 runs (98 to 102 atoms): 451 to 688 s each on 16 vCPUs (AMD EPYC, Intel Xeon).", "r²SCAN response to a field in VASP, 4 runs (98 to 102 atoms): 1,473 to 4,706 s each on 16 vCPUs (AMD EPYC, Intel Xeon).", "r²SCAN+rVV10 force constants in VASP, 4 runs (98 to 102 atoms): 491 to 785 s each on 16 vCPUs (AMD EPYC, Intel Xeon).", "r²SCAN+rVV10 elastic constants in VASP, 6 runs (98 to 102 atoms): 1,075 to 1,514 s each on 16 vCPUs (AMD EPYC).", "HSE06 levels in VASP, 4 runs (98 to 102 atoms): 180 to 518 s each on 16 vCPUs (AMD EPYC, Intel Xeon).", "r²SCAN optical spectrum in VASP, 4 runs (98 to 102 atoms): 670 to 1,130 s each on 16 vCPUs (AMD EPYC, Intel Xeon).", "melt and quench on the learned potential PET-MAD-S 1.6, 2 runs (102 atoms): 5,418 to 5,732 s each on 4 vCPUs (Intel Xeon)."]}